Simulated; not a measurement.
{"formula": "YAgSe2", "space_group": "P2_12_12_1", "property": "point defect", "of": {"defect": "interstitial Se"}, "method": {"name": "r²SCAN supercell at one k-point, searched from several starting structures in PBEsol, corrected for its size, and set against HSE06's band edges", "program": "VASP 6.6.1, with our DFT code for the band edges and the permittivity, and pydefect 0.10.1 for the correction"}, "notes": ["Each charge's spin was chosen at a k-point that splits degenerate levels, and in PBEsol unless another came close there, so a higher one may be the true one. Only its likeliest places were calculated, so a lower one may have been missed. Only the nearest neighbours are listed, so longer bonds may be left out.", "The remaining notes are on the crystal's structure and ground state.", "A real form can lie above another if it is made at high pressure or temperature. DFT can also misrank two forms, as r²SCAN puts rutile above anatase, and hcp Co above bcc.", "r²SCAN puts Cu's and Ag's filled d levels too high, so such a compound's gap is typically 0.6 to 1.1 eV too narrow, and can close."], "values": {"host_band_gap_eV": 2.06, "stable_charges": [0, -2], "further_charges_may_be_stable": true, "transition_levels": [{"charges": "0/-2", "above_valence_band_eV": 1.25, "below_conduction_band_eV": 0.8}], "formation_energy_with_fermi_level_at_valence_band_top_eV": {"0": 0.85, "-1": 2.28, "-2": 3.35}, "formation_energy_with_fermi_level_in_mid_gap_eV": 0.85, "growth_for_these_energies": {"favours_the_defect": "most", "chemical_potentials_from_elements_at_0_K_eV": {"Se": -0.04}, "in_equilibrium_with": ["solid Y₂Se₃ from the Materials Project", "solid AgSe₂ (structure by analogy)"]}, "opposite_growth": {"chemical_potentials_from_elements_at_0_K_eV": {"Se": -0.41}, "in_equilibrium_with": ["elemental Ag", "solid Y₂Se₃ from the Materials Project"], "adds_to_formation_energy_eV": 0.37}, "capture_of_a_carrier": {"charge_before": -2, "captures": "hole", "zero_phonon_line_eV": 1.08, "relaxation_energy_eV": null, "mean_phonon_energy_meV": null, "huang_rhys_factor": null, "classical_barrier_to_nonradiative_capture_eV": null, "emission_peak_if_radiative_eV": null, "emission_width_at_300_K_eV": null}}, "structure": {"cell": {"a": 4.243, "b": 6.821, "c": 13.787}, "sites": [["Ag", "4a", 0.005, 0.2051, 0.3743], ["Y", "4a", 0.2302, 0.7055, 0.3725], ["Se", "4a", 0.2305, 0.5905, 0.7262], ["Se", "4a", 0.2349, 0.991, 0.5258]], "relaxed_in": "r²SCAN", "starting_structure": "a calculated one from the Materials Project"}, "ground_state": {"method": "r²SCAN", "program": "our DFT code", "energy_above_hull_meV_per_atom": 10, "magnetic_order": "none"}, "notes_on_the_results": {"notes": ["Charges from 0 to −2 were calculated, in a supercell of 64 atoms whose images lie 10.9 Å apart. There, at one mean-value k-point, away from Γ, VASP relaxed a range of defect structures with PBEsol, and then, with r²SCAN, the best at each charge that the defect held. A relaxation stops, often at its first step in the second functional, once it is predicted to gain under 4 meV more in the first or 8 meV in the second, and that gain is counted. One that runs out of steps may have up to 50 meV left. The size correction (after Kumagai and Oba) uses a static permittivity of 14.6 to 17.3 by axis.", "Aligned by the mean electrostatic potential, HSE06's valence-band top lies 0.33 eV below r²SCAN's, and its conduction-band bottom 0.16 eV above r²SCAN's, whose gap is 1.57 eV with the supercell's settings. Unless it is said below, a deep level stays put while those edges move, so its depth changes by that edge's shift.", "The level (0/−2) takes more than one electron at once (negative U), and there the charge −1 lies 0.18 eV higher.", "At a charge of −2, it has 4 Y at 2.92 to 3.01 Å, 2 Ag at 2.97 to 3.09 Å and 4 Se at 3.17 to 3.53 Å, and 2 Ag atoms have moved 1.2 to 1.6 Å away from it. At a charge of 0, it has 1 Se at 2.38 Å and 1 Y at 2.87 Å, and 2 Ag atoms have moved 1.3 to 1.5 Å away from it.", "From its element at 0 K, whatever else that would form, it costs 0.04 eV less.", "At a charge of −2 the defect can capture a hole from the valence-band top, which frees 1.08 eV. The energy that the atoms then give to phonons is uncertain, since before they move the captured carrier may lie partly in a band, so it isn't given, and nor is what follows from it. Any error in HSE06's gap passes into these energies. This capture is at the level (−1/−2), 1.08 eV above the valence-band top and 0.98 eV below the conduction-band bottom. That isn't among the levels above, since the state at a charge of −1 misses being stable by 0.18 eV where it comes nearest. In that state, with one unpaired electron and 69% of the atoms' spin on two Se, it has 1 Se at 2.77 Å, 3 Y at 2.87 to 2.93 Å and 1 Ag at 2.98 Å, and 2 Ag atoms have moved 1.3 to 1.5 Å away from it.", "No run was made at a positive charge, since the search stops where PBEsol shows no level of the defect's own for more holes, so such a state isn't ruled out. Its structures include those of a second search, for the crystal's doping limits, which chooses its own starting structures and charges. The best structure at a charge of −2 came from the search for a trapped hole, one of whose distortions stays when the hole is taken out. That search was then made again. Each of those new best structures, as PBEsol had it, was also relaxed at the charges beside its own, which gave no clearly lower state in which the defect holds its charge. Such a structure was kept in place of the first search's only if r²SCAN put it over 0.05 eV lower, both with and without the size correction and the band edges' moves. As a check, the structure that traps the hole was relaxed in r²SCAN without it, at a charge of −2. It ended 0.01 eV below the state that is counted, or 0.02 eV below it with the size correction. The values leave that gain out. As a check on the capture, its final charge was relaxed in r²SCAN from the initial charge's structure. It ended in another structure, 0.01 eV below the state that is counted. The values leave that gain out.", "With the Fermi level less than 0.38 eV below the conduction-band bottom its energy is below zero, so it would form until it had pushed the Fermi level back.", "The remaining notes are on the crystal's structure and ground state.", "The crystal lies 10 meV per atom above another structure of this formula, one built by analogy with a form of YAgTe₂, in space group P-42_1m."], "on_the_method": {"known_error": "This sort of defect wasn't checked systematically, but donors' levels deeper than 0.1 eV were 0.4 eV from measured ones on average, and anion vacancies' 0.6 eV; formation energies were 0.5 eV off for Schottky and Frenkel pairs, nearly all in halides, and a like calculation of neutral oxygen vacancies was 0.8 eV off."}}, "run_times": {"this_property": ["Our DFT code, r²SCAN single point (16 atoms, 24 k-points): 18 s on 4 vCPUs (AMD EPYC).", "Our DFT code, HSE06 single point with band energies (16 atoms, 24 k-points, bands at 2 k-points): 3.4 min on 16 vCPUs (AMD EPYC).", "Our DFT code, r²SCAN single point with band energies (16 atoms, 64 k-points, bands at 4 k-points): 32 s on 4 vCPUs (AMD EPYC).", "Our DFT code, r²SCAN DFPT Γ-point phonons, permittivity and Born charges with their ground state (16 atoms, 48 k-points, further k-points of its own for the field's response): 3.0 min on 16 vCPUs (AMD EPYC).", "pydefect, finite-size charge corrections, 27 runs: 2 to 4 s each on 4 vCPUs (AMD EPYC), summing to 78 s.", "A calculation may also rest on runs that weren't added for it.", "Its runs, timed or not, include those on the perfect crystal, and any on an element, but not those behind its hull of competing phases."]}}